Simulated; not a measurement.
{"formula": "BS", "space_group": "R3m", "property": "Bader charges", "method": {"name": "r²SCAN+rVV10, with Bader's analysis of the density", "program": "our DFT code", "known_error": "In our tests on over 100 crystals, our DFT code's and VASP's mean charges of an element differed by 0.01 e in the median, and by about 0.3 e at most, in perchlorates, where our DFT code's match a calculation with all the electrons."}, "notes": ["A Bader charge is not an oxidation state: in a salt it's usually smaller, and in an alloy it also counts how the atoms share the space.", "Our own script averages the atoms' charges, and gives any maximum of the density on a bond between two like atoms of a non-metal or metalloid to those atoms.", "The remaining notes are on the crystal's structure and ground state.", "The gap in r²SCAN+rVV10 is typically 20 to 30% too narrow, by our tests."], "values": {"mean_charges_e": {"B": 1.12, "S": -1.12}, "mean_basin_volumes_Å3": {"B": 5.2, "S": 22.3}}, "structure": {"cell": {"a": 3.035, "c": 20.69}, "sites": [["B", "3a", 0, 0, 0], ["B", "3a", 0, 0, 0.0833], ["S", "3a", 0, 0, 0.2925], ["S", "3a", 0, 0, 0.4575]], "relaxed_in": "r²SCAN+rVV10", "starting_structure": "a calculated one from the Alexandria database"}, "ground_state": {"method": "r²SCAN+rVV10", "program": "our DFT code", "energy_above_hull_meV_per_atom": 10, "magnetic_order": "none"}, "notes_on_the_results": {"notes": ["The remaining notes are on the crystal's structure and ground state.", "The crystal's relaxation began in space group Cm with 4 atoms in the primitive cell, and ended within 0.03 Å of the higher symmetry of space group R3m.", "The crystal lies 10 meV per atom above another structure of this formula, one from our own calculations in space group C2/m."]}, "run_times": {"this_property": ["Our DFT code, r²SCAN+rVV10 single point with Bader charges (4 atoms, 720 k-points): 10 s on 4 vCPUs (AMD EPYC)."]}}